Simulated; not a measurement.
{"formula": "ScRuB4", "space_group": "Cmmm", "property": "Mössbauer parameters", "of": {"nucleus": "99Ru"}, "method": {"name": "r²SCAN", "program": "dft", "known_error": "In our tests its isomer shifts missed 11 measured ones by 0.06 mm/s on average, of a range of 1.9."}, "notes": ["The parameters are for atoms at rest. Velocities are for the γ ray of 89.4 keV. The coupling is eQVzz, for the excited level's tabulated quadrupole moment Q of +231 mb (Stone, IAEA, INDC(NDS)-0833, 2021).", "The isomer shift is against Ru metal, from the density at the nucleus by a straight line that is fitted to the measured shifts of 11 sites. Four of those are complex ions, which we calculated in salts of our own choice. We haven't compared this nucleus's calculated couplings with measured ones."], "structure": {"cell": {"a": 7.198, "b": 9.144, "c": 3.433}, "sites": [["Sc", "4i", 0, 0.2001, 0], ["Ru", "4g", 0.3137, 0, 0], ["B", "4h", 0.1203, 0, 0.5], ["B", "4j", 0, 0.4062, 0.5], ["B", "8q", 0.2223, 0.3399, 0.5]], "relaxed_in": "r²SCAN", "starting_structure": "a calculated one, made by putting other elements into a structure from the Materials Project or the Crystallography Open Database and relaxing it with the learned potential PET-OMat"}, "values": {"sites": {"Ru": {"isomer_shift_mm_per_s": -0.2, "quadrupole_coupling_mm_per_s": 0.2, "Vzz_1e21_V_per_m2": 2.62, "asymmetry": 0.26, "Vzz_axis": "along c"}}}, "ground_state": {"method": "r²SCAN", "program": "dft", "energy_above_hull_meV_per_atom": 31, "magnetic_order": "none"}, "notes_on_the_results": {"notes": ["By Löwdin's projections, Ru's d orbitals hold 7.10 electrons, and dxy + dx²−y² − (dxz + dyz)/2 − dz² is +0.20, with z along the axis of Vzz. These counts move charge from anions to cations, so they compare only between sites with like neighbours, and to about 0.03 electron. A positive imbalance makes Vzz more positive, but uneven p orbitals, which aren't counted, often outweigh it.", "The remaining notes are on the crystal's structure and ground state.", "Another structure of this formula, one built by analogy with a form of LuRuB₄, in space group Pbam, lies 5 meV per atom below the crystal."]}, "run_times": {"this_property": ["r²SCAN single point with electric field gradients (12 atoms, 1,620 k-points): 10 s on 16 vCPUs (AMD EPYC).", "r²SCAN single point with electric field gradients (12 atoms, 784 k-points): 13 s on 4 vCPUs (AMD EPYC).", "r²SCAN single point (12 atoms, 784 k-points): 22 s on 4 vCPUs (AMD EPYC).", "Together these used 5.0 vCPU-minutes."]}}